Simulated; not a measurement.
{"fragment": "CH3", "formula": "CH3", "covered_by": "C6H6*, 2 in the cell, or 1.2 a nm²", "abbreviations": {"C6H6": "benzene, C6H6"}, "face": "Mo(321)", "about": "Part of a network of reactions for the thermal atomic layer deposition of Mo on itself. The slab was cut from the crystal at rev-vdW-DF2's lattice (a = 3.149 Å), and is 8.2 Å thick, with its lowest 45% of atoms held. It has narrow (110) terraces, between close-packed steps. In rev-vdW-DF2's tests of this slab with Cl, CO and an adatom, a finer k-mesh than the energies' moved an energy of adsorption by up to 0.02 eV (0.9%), a wider cell (where the site was the same) by 0.010 eV (0.5%), and more held layers by 0.007 eV (0.4%), where the percentages are of those energies' mean size.", "method": "Plane-wave PAW DFT in our DFT code. rev-vdW-DF2 made the structures and vibrations, from starts that learned potentials proposed, and r²SCAN+rVV10, optB88-vdW and RPBE are single points on those structures. optB88-vdW is close kin to rev-vdW-DF2, so their agreement shows little. RPBE has no dispersion, so it binds large fragments too weakly, to the slab and to each other. A star marks what is adsorbed. Energies are electronic, with no zero-point energy unless they say so. PET-MAD ran with D3 dispersion. The slab is Mo99, with its lowest 45 atoms held, in a cell of 1.67 nm² by 25 Å, with a dipole correction. Its k-mesh is 2×2 shifted for structures and 2×2 shifted for energies, which are extrapolated from a Gaussian smearing of 0.2 eV. Each energy had a search for lower electronic states. rev-vdW-DF2's also tested for a magnet, and the other methods have spin only where it found one. In a bond or a structure the slab's atoms are marked (s) and the layer's (l), and z is from the slab's highest atom under the layer alone. Atoms count as bonded within 1.22 times the sum of their covalent radii plus 0.1 Å, and hollows of different stacking aren't told apart. Wavenumbers are with the slab held still, so by the reduced mass the stretch of a bond to one of its atoms is too low, by up to about half where that atom is much the lighter. The layer is held still too, so the stretch of a heavy atom's bond to one of its light atoms can be several times too low. The layer's copies are spectators, and whatever the equation names is added to them. Every structure has that same count, which stay whole on the slab but are arranged anew, and its energy is taken against the layer alone, as its own search arranged it, which needn't be the lowest way. What is added can squeeze the spectators into the rest of a small cell, which can cost more than on a wide face at this coverage. Only a metal atom that is added, bare or in a complex, may bond to spectators, and not if one of its ligands is their like. Any other bond to one counts as another species, and so as another step. Whether such a layer would form, or last at a process's temperature, isn't tested here.", "the_layer_alone_in_rev-vdW-DF2": {"copies_by_their_bonds": {"C to 1 Mo (×2); C to 2 Mo (×4)": 2}}, "known_errors": ["Against 9 binding energies of H, O and small molecules on Ru, Rh and Ir, derived from measurements, the mean absolute error was 0.33 eV (29% of the mean size) in rev-vdW-DF2, 0.49 (43%) in r²SCAN+rVV10, 0.33 (29%) in optB88-vdW and 0.29 (25%) in RPBE. In rev-vdW-DF2, all of them were too strong. RPBE's error is mostly that of NH₃ and two alkanes, which it binds too weakly or not at all. In rev-vdW-DF2, 7 differences between them of over 0.2 eV (0.61 on average) were 25% off, and 100% had the right sign. So rev-vdW-DF2 missed our pass mark (0.2 eV and 25%, with differences under 50% off and 85% right in sign). Trends between faces are barely tested. No measured case had a halogen, a precursor or a large ligand, or was on Mo or a compound.", "That check is of clean faces. Among spectators only two values were checked, water's binding among O on Ru and CO's barrier to burning among O on Rh (with 0.44 of a layer, against the measured 0.5), and the mean absolute error was 0.18 eV (20% of the mean size) in rev-vdW-DF2, 0.33 (37%) in r²SCAN+rVV10, 0.18 (21%) in optB88-vdW and 0.27 (30%) in RPBE. These are too few for a pass.", "A lower arrangement may exist. A fragment that is no step's reactant has seldom had such a start.", "Of 161 random states and tops on covered faces, a search twice as long from another seed found one lower by over 0.1 eV for 29 (18%), by 1.12 eV at most, and only a higher one for 25. It found one for 1 of the 2 that had none.", "In 14 random cases with no spin in the narrower cells, VASP's r²SCAN+rVV10 gave the saddles' heights over their two ends within 0.008 eV of this program's on average (1.0% of their mean size), and 0.04 eV at worst."], "search": "The learned potential PET-MAD relaxed 65 starts, and then 32 changes to the lowest. Some were set aside, as it bonded to a spectator (5 starts); a spectator broke up (3 starts). Another learned potential relaxed the lowest again. DFT relaxed 4 of the proposed structures.", "reaction": "CH3(g) → CH3*", "its_energy_eV": {"covered": {"rev-vdW-DF2": -2.78, "r²SCAN+rVV10": -2.77, "optB88-vdW": -2.73, "RPBE": -2.27, "range": "0.51 eV, 19% of their mean size (0.05 eV without RPBE)", "signs": "agree"}, "clean": {"rev-vdW-DF2": -2.82, "r²SCAN+rVV10": -2.82, "optB88-vdW": -2.76, "RPBE": -2.34}}, "rise_from_the_clean_face_eV": {"rev-vdW-DF2": 0.04, "r²SCAN+rVV10": 0.06, "optB88-vdW": 0.02, "RPBE": 0.07, "range": "0.05 eV, of values near zero (0.04 eV without RPBE)", "signs": "too near zero to tell"}, "in_rev-vdW-DF2": {"bonded": "C to 2 Mo", "bonded_on_the_clean_face": "C to 2 Mo", "bonds_to_the_slab_Å": {"C1–Mo(s)": [2.23, 2.39]}, "own_bonds_Å": {"C1–H2": 1.11, "C1–H3": 1.13, "C1–H4": 1.1}, "bader_charge_e": -0.49, "bader_charges_e": {"C1": -0.5, "H2": 0.02, "H3": -0.03, "H4": 0.02}, "work_function_eV": {"the_layer_alone": 3.82, "with_it": 3.76}, "wavenumbers_cm-1": "95 188 239 395 503 530 1176 1304 1370 2670 2898 2966", "to_the_nearest_spectators_Å": ["H3–H(l) 3.73", "H4–H(l) 4.36"], "structure_Å": "C1 0.00 0.00 1.81; H2 -0.88 0.60 2.13; H3 0.88 0.66 2.06; H4 0.12 -0.88 2.48; Mo(s) -0.97 -0.86 -0.01; Mo(s) 1.41 0.48 -0.05; H(l) 4.16 2.42 2.42; H(l) -3.50 -3.28 2.15"}, "notes": ["Some of the clean face's values are from a cell of another width."], "run_times": ["a search for a fragment's layers with the learned potential PET-MAD (207 atoms): 6,317 s on 16 vCPUs (AMD EPYC).", "anneals by molecular dynamics, and relaxations with a learned potential, and not DFT (123 atoms): 147 s on one shared H100.", "relaxations with a learned potential, and not DFT, 2 runs (123 to 127 atoms): 1 to 2 s each on one shared H100.", "rev-vdW-DF2 relaxation of a slab in our DFT code, 8 runs (123 to 127 atoms): 201 to 451 s each on 16 vCPUs (AMD EPYC, Intel Xeon).", "rev-vdW-DF2 single point on a slab in our DFT code, with a search for lower electronic states, 4 runs (123 to 127 atoms): 87 to 1,463 s each on 16 vCPUs (AMD EPYC, Intel Xeon).", "a search for a fragment's poses with the learned potential PET-MAD (103 atoms): 204 s on 16 vCPUs (Intel Xeon).", "a search for a fragment's poses among spectators with the learned potential PET-MAD (127 atoms): 291 s on 16 vCPUs (AMD EPYC).", "r²SCAN+rVV10 single point on a slab in our DFT code, with a search for lower electronic states, 2 runs (123 to 127 atoms): 324 to 530 s each on 16 vCPUs (Intel Xeon).", "optB88-vdW single point on a slab in our DFT code, with a search for lower electronic states, 2 runs (123 to 127 atoms): 117 to 144 s each on 16 vCPUs (Intel Xeon).", "RPBE single point on a slab in our DFT code, with a search for lower electronic states, 2 runs (123 to 127 atoms): 43 to 165 s each on 16 vCPUs (AMD EPYC, Intel Xeon).", "rev-vdW-DF2 force constants of an adsorbate by finite differences in our DFT code (127 atoms): 1,699 s on 16 vCPUs (Intel Xeon)."]}